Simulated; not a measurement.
{"material": "amorphous Zr₀.₆Ta₀.₄O₂.₂ on Si", "family": "amorphous insulators on silicon, germanium and other cubic channels", "design": {"channel": "Si", "host": "Zr", "guest": "Ta", "share": 0.4, "nitrogen": 0}, "what": "one periodic stack of amorphous Zr₀.₆Ta₀.₄O₂.₂ and Si(001), with two interfaces", "formula": "Ta14Zr21O93Si88", "method": "A stack is periodic, with two abrupt interfaces on Si(001), and has no native oxide, interlayer, hydrogen or fixed charge. The insulator has just enough extra anions to take the electrons of the faces' cut bonds. The insulator was melted and quenched between the faces by the learned potential PET-MAD, with every mass set to 25 u, under restraints that keep the channel whole, its back bonds free of anions, the anions apart and the film unpolarised. Then r²SCAN relaxed it for up to about eight steps at one k-point, with the channel's inner planes held, and lined up the two sides by the potentials at their atoms. The insulator's edges are medians over 6 cells of the glass alone, which PET-MAD quenched and r²SCAN relaxed. They are from PBE0 with 1/ε∞ of exact exchange, in one snapshot of PET-MAD's zero-point and 300 K vibrations. The channel's edges are HSE06's at r²SCAN's lattice, with the valence edge raised as spin–orbit coupling raises r²SCAN's. The code is our DFT code, but for the channel's lattice and spin–orbit shift and the glass's ε∞, which are VASP's.", "check_against_measurements": {"summary": "This method failed its check, against internal photoemission from one group on 12 channels and photoemission from seven groups on silicon. Between channels, a change in the insulator's conduction edge over the channel's valence edge was 0.68 eV off (root mean square), where 0.5 was allowed and predicting no change gives 0.70. A change of insulator was 0.69 eV off for electrons, against 0.64, and 0.87 for holes, against 0.92. Without silica, both were about twice as far off as predicting no change. Against internal photoemission, the conduction edges of insulators other than silica lay 0.5 eV too low on silicon, on average, and 0.5 eV too high on germanium. Barriers for holes were 0.7 eV too high on average, and Al₂O₃'s and HfO₂'s on silicon 0.9 to 2.3 eV too high. Nine of the alloy channels weren't compared, SiGe among them. The channel's gap, which the barrier for electrons subtracts, is unchecked, as are the density, the permittivity and the bonds.", "properties": {}}, "caveats": ["The potential feels no long-range field, and it sets where the ions near the interface end up, and so the interface's dipole. Melting eight pairs again in r²SCAN moved their mean barriers by up to 0.7 eV, and the standard errors leave that out.", "A stack has a gap if r²SCAN gives it over 0.3 eV at its one k-point. The others are averaged in, and the mean is unsound if they are the majority.", "By our own rule, a cell is partly crystallised if its cations' strongest Bragg peak is over half a perfect crystal's. Glassy ones have 0.15 to 0.4 of it, and some lie between.", "The hybrid's gaps of these glasses can miss those of real films by about 2 eV either way. Silica's is 9.9 eV against a measured 8.9 (Afanas'ev and Stesmans, 2000)."], "why_null": "On silicon, melts by this potential put the conduction edges of Al₂O₃, AlN and ZrO₂ 0.9 to 1.7 eV below those from internal photoemission, so such melts' barriers are left null where the cations are mostly Al or mostly Zr.", "against_photoemission": "This very pair wasn't compared. In the check's ZrO₂ on Si, the insulator's conduction edge over the channel's valence edge is 0.57 eV below the median of 3 series of measurements (whose values span 1.0 eV), and the barrier for holes is 0.30 eV above the median of 3 series of measurements (whose values span 0.6 eV). This design may miss by another amount.", "this_stack": {"electron_barrier_ev": null, "hole_barrier_ev": null, "r2scan_gap_at_one_k_point_ev": 0.625}, "mean_of_all_stacks": {"electron_barrier_ev": null, "hole_barrier_ev": null, "percent_with_a_gap": 90.0}, "partly_crystallised": false, "strongest_bragg_peak_of_the_cations": 0.251, "mean_atom_of_the_channel_faces": {"bonds_to_insulator_anions": 2.062, "bonds_to_insulator_cations": 0.0, "bonds_along_the_face": 0.0, "share_with_under_four_bonds": 0.0}, "largest_force_left_ev_angstrom": 0.087, "quench_ps": 13.8, "structure_from_learned_potential": {"lattice_angstrom": [[10.88, 0.0, 0.0], [0.0, 10.88, 0.0], [0.0, 0.0, 30.939]], "sites_fractional": [["Si", 0.9627, 0.9944, 0.4612], ["Si", 0.2623, 0.2733, 0.4394], ["Si", 0.9704, 0.4615, 0.443], ["Si", 0.2622, 0.7702, 0.4291], ["Si", 0.4716, 0.9692, 0.4398], ["Si", 0.7568, 0.2525, 0.4449], ["Si", 0.4695, 0.4765, 0.4411], ["Si", 0.7567, 0.7898, 0.4431], ["Si", 0.119, 0.3752, 0.3951], ["Si", 0.3705, 0.1236, 0.3983], ["Si", 0.111, 0.8887, 0.3957], ["Si", 0.3739, 0.6189, 0.3933], ["Si", 0.6239, 0.3726, 0.3999], ["Si", 0.873, 0.116, 0.3991], ["Si", 0.6198, 0.8779, 0.3941], ["Si", 0.8688, 0.6269, 0.404], ["Si", 0.9955, 0.2437, 0.353], ["Si", 0.2461, 0.0016, 0.352], ["Si", 0.9968, 0.7471, 0.3545], ["Si", 0.2449, 0.4981, 0.3507], ["Si", 0.5002, 0.2478, 0.3538], ["Si", 0.7496, 0.0008, 0.3518], ["Si", 0.5004, 0.7464, 0.351], ["Si", 0.7478, 0.5022, 0.3552], ["Si", 0.125, 0.125, 0.3077], ["Si", 0.375, 0.375, 0.3077], ["Si", 0.125, 0.625, 0.3077], ["Si", 0.375, 0.875, 0.3077], ["Si", 0.625, 0.125, 0.3077], ["Si", 0.875, 0.375, 0.3077], ["Si", 0.625, 0.625, 0.3077], ["Si", 0.875, 0.875, 0.3077], ["Si", 0.0, 0.0, 0.2637], ["Si", 0.25, 0.25, 0.2637], ["Si", 0.0, 0.5, 0.2637], ["Si", 0.25, 0.75, 0.2637], ["Si", 0.5, 0.0, 0.2637], ["Si", 0.75, 0.25, 0.2637], ["Si", 0.5, 0.5, 0.2637], ["Si", 0.75, 0.75, 0.2637], ["Si", 0.125, 0.375, 0.2198], ["Si", 0.375, 0.125, 0.2198], ["Si", 0.125, 0.875, 0.2198], ["Si", 0.375, 0.625, 0.2198], ["Si", 0.625, 0.375, 0.2198], ["Si", 0.875, 0.125, 0.2198], ["Si", 0.625, 0.875, 0.2198], ["Si", 0.875, 0.625, 0.2198], ["Si", 0.0, 0.25, 0.1758], ["Si", 0.25, 0.0, 0.1758], ["Si", 0.0, 0.75, 0.1758], ["Si", 0.25, 0.5, 0.1758], ["Si", 0.5, 0.25, 0.1758], ["Si", 0.75, 0.0, 0.1758], ["Si", 0.5, 0.75, 0.1758], ["Si", 0.75, 0.5, 0.1758], ["Si", 0.125, 0.125, 0.1319], ["Si", 0.375, 0.375, 0.1319], ["Si", 0.125, 0.625, 0.1319], ["Si", 0.375, 0.875, 0.1319], ["Si", 0.625, 0.125, 0.1319], ["Si", 0.875, 0.375, 0.1319], ["Si", 0.625, 0.625, 0.1319], ["Si", 0.875, 0.875, 0.1319], ["Si", 0.0042, 0.0019, 0.0862], ["Si", 0.2529, 0.2429, 0.089], ["Si", 0.0018, 0.5004, 0.0892], ["Si", 0.2536, 0.7455, 0.0865], ["Si", 0.5036, 0.9982, 0.0882], ["Si", 0.7545, 0.2461, 0.086], ["Si", 0.504, 0.4997, 0.0868], ["Si", 0.746, 0.7501, 0.0886], ["Si", 0.1307, 0.3728, 0.048], ["Si", 0.3803, 0.1213, 0.0444], ["Si", 0.1302, 0.873, 0.0432], ["Si", 0.3843, 0.6253, 0.0407], ["Si", 0.6275, 0.3713, 0.0428], ["Si", 0.8879, 0.1307, 0.039], ["Si", 0.6248, 0.8738, 0.0428], ["Si", 0.8717, 0.6237, 0.0472], ["Si", 0.9963, 0.2893, 0.9959], ["Si", 0.2797, 0.9765, 0.0006], ["Si", 0.9747, 0.7676, 0.0049], ["Si", 0.2759, 0.4693, 0.0047], ["Si", 0.4835, 0.2635, 0.9996], ["Si", 0.7742, 0.9799, 0.002], ["Si", 0.4903, 0.7671, 0.9939], ["Si", 0.7722, 0.4813, 0.0015], ["Zr", 0.9021, 0.5482, 0.5422], ["O", 0.5036, 0.9635, 0.7784], ["O", 0.3127, 0.9818, 0.6131], ["O", 0.5899, 0.5354, 0.6708], ["O", 0.5815, 0.9773, 0.5814], ["O", 0.2399, 0.0316, 0.9545], ["O", 0.4709, 0.0221, 0.6824], ["O", 0.0974, 0.3395, 0.8558], ["O", 0.5555, 0.7224, 0.9492], ["O", 0.8619, 0.6935, 0.7643], ["O", 0.7463, 0.4793, 0.8701], ["O", 0.8492, 0.8948, 0.4624], ["Ta", 0.5637, 0.0797, 0.7379], ["O", 0.2404, 0.524, 0.8097], ["O", 0.7756, 0.0382, 0.639], ["Zr", 0.0127, 0.7349, 0.8983], ["Zr", 0.5705, 0.3761, 0.7212], ["Ta", 0.1338, 0.3723, 0.7977], ["O", 0.4825, 0.7026, 0.5585], ["Zr", 0.292, 0.9141, 0.9059], ["O", 0.9417, 0.1139, 0.4939], ["O", 0.9078, 0.1092, 0.7133], ["O", 0.6031, 0.7149, 0.7417], ["O", 0.4606, 0.5399, 0.7445], ["O", 0.2031, 0.2432, 0.6909], ["Ta", 0.1434, 0.4178, 0.911], ["O", 0.6593, 0.7384, 0.8324], ["Ta", 0.4886, 0.669, 0.6915], ["O", 0.2054, 0.785, 0.6481], ["O", 0.0647, 0.2933, 0.9483], ["O", 0.6536, 0.2316, 0.6842], ["O", 0.5157, 0.5683, 0.8639], ["Zr", 0.1524, 0.1378, 0.7414], ["Ta", 0.2706, 0.3986, 0.6794], ["O", 0.7955, 0.3976, 0.6346], ["O", 0.1199, 0.1764, 0.5643], ["Zr", 0.0027, 0.3865, 0.628], ["O", 0.9518, 0.5831, 0.6125], ["O", 0.1274, 0.0208, 0.6792], ["O", 0.6714, 0.7559, 0.4866], ["Zr", 0.0119, 0.8236, 0.7707], ["O", 0.1971, 0.7007, 0.4718], ["O", 0.3783, 0.867, 0.9818], ["O", 0.3788, 0.3676, 0.9883], ["Zr", 0.8791, 0.122, 0.7773], ["O", 0.4334, 0.3586, 0.6759], ["O", 0.1906, 0.5047, 0.9638], ["Zr", 0.2556, 0.6251, 0.7499], ["O", 0.7208, 0.5366, 0.9566], ["O", 0.697, 0.1458, 0.7684], ["O", 0.9414, 0.8708, 0.7047], ["Zr", 0.3309, 0.5914, 0.8644], ["O", 0.8757, 0.8743, 0.9907], ["Ta", 0.3475, 0.8819, 0.7887], ["O", 0.0825, 0.6778, 0.7221], ["O", 0.5262, 0.0064, 0.4863], ["Zr", 0.5834, 0.1146, 0.5344], ["O", 0.3682, 0.8621, 0.449], ["Zr", 0.7497, 0.5811, 0.6376], ["O", 0.0122, 0.7, 0.9608], ["Ta", 0.7823, 0.8542, 0.8417], ["O", 0.4152, 0.1721, 0.5464], ["O", 0.195, 0.6914, 0.5677], ["O", 0.3178, 0.7339, 0.9008], ["O", 0.3671, 0.373, 0.4548], ["Zr", 0.2689, 0.0776, 0.5593], ["O", 0.8402, 0.2548, 0.8252], ["Zr", 0.0302, 0.7302, 0.6549], ["O", 0.0688, 0.9262, 0.4918], ["O", 0.9555, 0.8054, 0.8359], ["O", 0.6786, 0.962, 0.7082], ["O", 0.9915, 0.4472, 0.6896], ["Zr", 0.5614, 0.6067, 0.7974], ["O", 0.9745, 0.8818, 0.6247], ["Ta", 0.9095, 0.5328, 0.7345], ["O", 0.0232, 0.4766, 0.4929], ["O", 0.9535, 0.3736, 0.5631], ["O", 0.6886, 0.2077, 0.4888], ["O", 0.9951, 0.4855, 0.7842], ["O", 0.5104, 0.5411, 0.487], ["O", 0.0392, 0.0083, 0.7772], ["O", 0.1827, 0.4235, 0.6272], ["O", 0.2793, 0.992, 0.7445], ["Ta", 0.6138, 0.6346, 0.5232], ["O", 0.8583, 0.6564, 0.6844], ["Ta", 0.6089, 0.0888, 0.9131], ["O", 0.0194, 0.2525, 0.7682], ["O", 0.1033, 0.5736, 0.8861], ["Ta", 0.7553, 0.2202, 0.6353], ["O", 0.9698, 0.7144, 0.5279], ["O", 0.2653, 0.8975, 0.5379], ["O", 0.7236, 0.992, 0.8703], ["Zr", 0.6009, 0.9364, 0.6424], ["O", 0.8122, 0.9229, 0.7844], ["O", 0.6057, 0.4154, 0.7946], ["O", 0.6173, 0.2297, 0.8741], ["O", 0.112, 0.8785, 0.9003], ["O", 0.3086, 0.951, 0.8404], ["Ta", 0.7029, 0.342, 0.8395], ["Ta", 0.9566, 0.0241, 0.6625], ["O", 0.4448, 0.7989, 0.6468], ["O", 0.665, 0.7616, 0.6605], ["Zr", 0.7612, 0.8012, 0.7201], ["Zr", 0.0306, 0.259, 0.5155], ["O", 0.2428, 0.2423, 0.785], ["O", 0.9431, 0.1996, 0.6354], ["O", 0.3642, 0.7817, 0.7258], ["O", 0.7218, 0.6292, 0.5771], ["O", 0.758, 0.4564, 0.7323], ["O", 0.2069, 0.448, 0.7356], ["O", 0.7161, 0.0259, 0.9562], ["O", 0.6698, 0.2183, 0.5852], ["O", 0.3319, 0.5865, 0.6816], ["O", 0.3055, 0.4236, 0.8943], ["O", 0.8794, 0.3819, 0.9896], ["Zr", 0.2997, 0.9263, 0.6783], ["Zr", 0.6649, 0.6298, 0.9063], ["O", 0.4774, 0.9926, 0.9049], ["O", 0.1881, 0.2282, 0.4825], ["O", 0.1881, 0.7814, 0.7868], ["O", 0.4016, 0.7074, 0.806], ["O", 0.5384, 0.1977, 0.9563], ["Zr", 0.3365, 0.7896, 0.5877], ["Ta", 0.126, 0.7795, 0.5186], ["O", 0.7511, 0.5256, 0.5082], ["O", 0.88, 0.3408, 0.457], ["O", 0.4813, 0.2292, 0.7457], ["O", 0.812, 0.7477, 0.8969]]}, "structure_after_r2scan": {"lattice_angstrom": [[10.88, 0.0, 0.0], [0.0, 10.88, 0.0], [0.0, 0.0, 30.939]], "sites_fractional": [["Si", 0.9693, 0.9932, 0.4526], ["Si", 0.27, 0.2665, 0.4393], ["Si", 0.9734, 0.4605, 0.4401], ["Si", 0.2635, 0.7697, 0.4301], ["Si", 0.4742, 0.9683, 0.438], ["Si", 0.7564, 0.2559, 0.4413], ["Si", 0.4677, 0.4794, 0.4396], ["Si", 0.76, 0.7879, 0.4422], ["Si", 0.1212, 0.3678, 0.3953], ["Si", 0.3746, 0.1222, 0.3967], ["Si", 0.112, 0.889, 0.3975], ["Si", 0.3704, 0.6193, 0.393], ["Si", 0.622, 0.3769, 0.3992], ["Si", 0.8679, 0.1171, 0.3975], ["Si", 0.6211, 0.8743, 0.3936], ["Si", 0.8709, 0.627, 0.4034], ["Si", 0.9939, 0.2421, 0.3522], ["Si", 0.246, 0.0007, 0.352], ["Si", 0.9982, 0.7491, 0.3544], ["Si", 0.244, 0.4954, 0.3506], ["Si", 0.5013, 0.2495, 0.353], ["Si", 0.748, 0.9995, 0.3508], ["Si", 0.499, 0.7453, 0.3507], ["Si", 0.7485, 0.5029, 0.3545], ["Si", 0.125, 0.125, 0.3077], ["Si", 0.375, 0.375, 0.3077], ["Si", 0.125, 0.625, 0.3077], ["Si", 0.375, 0.875, 0.3077], ["Si", 0.625, 0.125, 0.3077], ["Si", 0.875, 0.375, 0.3077], ["Si", 0.625, 0.625, 0.3077], ["Si", 0.875, 0.875, 0.3077], ["Si", 0.0, 0.0, 0.2637], ["Si", 0.25, 0.25, 0.2637], ["Si", 0.0, 0.5, 0.2637], ["Si", 0.25, 0.75, 0.2637], ["Si", 0.5, 0.0, 0.2637], ["Si", 0.75, 0.25, 0.2637], ["Si", 0.5, 0.5, 0.2637], ["Si", 0.75, 0.75, 0.2637], ["Si", 0.125, 0.375, 0.2198], ["Si", 0.375, 0.125, 0.2198], ["Si", 0.125, 0.875, 0.2198], ["Si", 0.375, 0.625, 0.2198], ["Si", 0.625, 0.375, 0.2198], ["Si", 0.875, 0.125, 0.2198], ["Si", 0.625, 0.875, 0.2198], ["Si", 0.875, 0.625, 0.2198], ["Si", 0.0, 0.25, 0.1758], ["Si", 0.25, 0.0, 0.1758], ["Si", 0.0, 0.75, 0.1758], ["Si", 0.25, 0.5, 0.1758], ["Si", 0.5, 0.25, 0.1758], ["Si", 0.75, 0.0, 0.1758], ["Si", 0.5, 0.75, 0.1758], ["Si", 0.75, 0.5, 0.1758], ["Si", 0.125, 0.125, 0.1319], ["Si", 0.375, 0.375, 0.1319], ["Si", 0.125, 0.625, 0.1319], ["Si", 0.375, 0.875, 0.1319], ["Si", 0.625, 0.125, 0.1319], ["Si", 0.875, 0.375, 0.1319], ["Si", 0.625, 0.625, 0.1319], ["Si", 0.875, 0.875, 0.1319], ["Si", 0.0034, 0.0037, 0.0857], ["Si", 0.2509, 0.2448, 0.0884], ["Si", 0.0005, 0.5018, 0.0889], ["Si", 0.2522, 0.7478, 0.0862], ["Si", 0.5025, 0.9996, 0.0878], ["Si", 0.7549, 0.2472, 0.0857], ["Si", 0.5031, 0.5014, 0.0867], ["Si", 0.7449, 0.7511, 0.0882], ["Si", 0.1296, 0.3767, 0.0469], ["Si", 0.3795, 0.1238, 0.0436], ["Si", 0.1294, 0.8758, 0.0419], ["Si", 0.3842, 0.6294, 0.0403], ["Si", 0.6282, 0.3742, 0.0427], ["Si", 0.8891, 0.1345, 0.0376], ["Si", 0.6252, 0.8775, 0.042], ["Si", 0.8718, 0.6265, 0.0462], ["Si", 0.9976, 0.2957, 0.9939], ["Si", 0.279, 0.9801, 0.9994], ["Si", 0.9723, 0.7723, 0.004], ["Si", 0.2757, 0.4748, 0.0045], ["Si", 0.482, 0.2697, 0.0001], ["Si", 0.7738, 0.9843, 0.0011], ["Si", 0.4893, 0.7725, 0.9936], ["Si", 0.7728, 0.4835, 0.0011], ["Zr", 0.8989, 0.5376, 0.5385], ["O", 0.5033, 0.9842, 0.7743], ["O", 0.3252, 0.991, 0.6076], ["O", 0.5946, 0.545, 0.6658], ["O", 0.5987, 0.9762, 0.578], ["O", 0.2403, 0.0365, 0.9529], ["O", 0.4821, 0.041, 0.6779], ["O", 0.1127, 0.3517, 0.8519], ["O", 0.5538, 0.7279, 0.9482], ["O", 0.8792, 0.7096, 0.7577], ["O", 0.7504, 0.4875, 0.8695], ["O", 0.8513, 0.8964, 0.4588], ["Ta", 0.5724, 0.0958, 0.7339], ["O", 0.2503, 0.5401, 0.805], ["O", 0.7879, 0.0393, 0.6389], ["Zr", 0.0138, 0.7391, 0.8981], ["Zr", 0.5843, 0.393, 0.7167], ["Ta", 0.146, 0.3848, 0.7939], ["O", 0.4778, 0.703, 0.5585], ["Zr", 0.2953, 0.9231, 0.9043], ["O", 0.9609, 0.1179, 0.4863], ["O", 0.9405, 0.1324, 0.7122], ["O", 0.6146, 0.7258, 0.7379], ["O", 0.4719, 0.554, 0.7405], ["O", 0.1989, 0.2617, 0.6831], ["Ta", 0.1504, 0.4263, 0.9099], ["O", 0.6645, 0.7556, 0.8265], ["Ta", 0.5023, 0.6829, 0.688], ["O", 0.226, 0.8002, 0.6469], ["O", 0.0683, 0.301, 0.946], ["O", 0.6651, 0.2404, 0.6822], ["O", 0.5208, 0.5803, 0.8601], ["Zr", 0.1478, 0.1537, 0.7345], ["Ta", 0.2812, 0.4128, 0.6744], ["O", 0.8072, 0.3971, 0.6299], ["O", 0.1303, 0.186, 0.5632], ["Zr", 0.0201, 0.3776, 0.6222], ["O", 0.9591, 0.5711, 0.6048], ["O", 0.1383, 0.0328, 0.6737], ["O", 0.6768, 0.7544, 0.4867], ["Zr", 0.0112, 0.8498, 0.7731], ["O", 0.2014, 0.7021, 0.4742], ["O", 0.377, 0.8709, 0.9795], ["O", 0.377, 0.3722, 0.9872], ["Zr", 0.8883, 0.1391, 0.7765], ["O", 0.4423, 0.3667, 0.6722], ["O", 0.1954, 0.5127, 0.9619], ["Zr", 0.2614, 0.6388, 0.7431], ["O", 0.718, 0.5399, 0.9561], ["O", 0.7094, 0.1582, 0.7639], ["O", 0.9412, 0.901, 0.7094], ["Zr", 0.3345, 0.6009, 0.8616], ["O", 0.8735, 0.8778, 0.9875], ["Ta", 0.35, 0.8972, 0.7844], ["O", 0.0971, 0.6685, 0.7085], ["O", 0.5262, 0.0081, 0.4849], ["Zr", 0.5931, 0.1151, 0.5314], ["O", 0.3708, 0.8619, 0.4484], ["Zr", 0.7638, 0.5813, 0.6361], ["O", 0.011, 0.7029, 0.9598], ["Ta", 0.784, 0.8674, 0.8426], ["O", 0.4272, 0.176, 0.5452], ["O", 0.1678, 0.713, 0.5758], ["O", 0.3261, 0.7441, 0.8974], ["O", 0.3682, 0.3735, 0.454], ["Zr", 0.2762, 0.0846, 0.5516], ["O", 0.8472, 0.2694, 0.8243], ["Zr", 0.0621, 0.7138, 0.6398], ["O", 0.0624, 0.9225, 0.4913], ["O", 0.9584, 0.8143, 0.8361], ["O", 0.6833, 0.968, 0.7069], ["O", 0.0012, 0.4492, 0.6824], ["Zr", 0.5653, 0.6232, 0.7944], ["O", 0.9875, 0.8762, 0.627], ["Ta", 0.9343, 0.5512, 0.7258], ["O", 0.0286, 0.4696, 0.4904], ["O", 0.9566, 0.3643, 0.5592], ["O", 0.6945, 0.2081, 0.4862], ["O", 0.0135, 0.504, 0.7766], ["O", 0.5068, 0.5492, 0.485], ["O", 0.0493, 0.0295, 0.779], ["O", 0.1928, 0.4458, 0.6223], ["O", 0.2802, 0.0082, 0.7398], ["Ta", 0.6114, 0.6357, 0.5229], ["O", 0.8828, 0.6767, 0.6749], ["Ta", 0.6078, 0.1028, 0.9129], ["O", 0.0252, 0.2726, 0.7666], ["O", 0.1094, 0.5817, 0.8844], ["Ta", 0.7665, 0.2243, 0.6329], ["O", 0.9659, 0.7024, 0.5225], ["O", 0.2647, 0.8964, 0.5359], ["O", 0.7227, 0.0031, 0.8708], ["Zr", 0.6102, 0.9444, 0.639], ["O", 0.8243, 0.9437, 0.7876], ["O", 0.6261, 0.4337, 0.7896], ["O", 0.6218, 0.2408, 0.872], ["O", 0.1162, 0.8802, 0.8993], ["O", 0.3075, 0.957, 0.837], ["Ta", 0.7076, 0.3539, 0.8376], ["Ta", 0.9659, 0.0237, 0.6622], ["O", 0.4577, 0.8139, 0.6442], ["O", 0.6737, 0.7665, 0.6578], ["Zr", 0.7742, 0.8092, 0.7145], ["Zr", 0.0426, 0.2589, 0.5109], ["O", 0.2489, 0.2548, 0.7773], ["O", 0.951, 0.1976, 0.6319], ["O", 0.3762, 0.795, 0.7221], ["O", 0.7237, 0.6284, 0.5768], ["O", 0.7737, 0.4852, 0.7204], ["O", 0.2244, 0.4583, 0.7311], ["O", 0.7124, 0.0349, 0.9559], ["O", 0.6794, 0.2146, 0.5837], ["O", 0.3451, 0.5982, 0.6769], ["O", 0.3128, 0.4356, 0.8923], ["O", 0.8797, 0.3867, 0.9857], ["Zr", 0.3123, 0.9445, 0.6746], ["Zr", 0.6646, 0.6356, 0.9069], ["O", 0.4762, 0.0077, 0.9028], ["O", 0.2115, 0.2099, 0.4845], ["O", 0.189, 0.7964, 0.7772], ["O", 0.4063, 0.7259, 0.8024], ["O", 0.5369, 0.211, 0.9551], ["Zr", 0.336, 0.7993, 0.5873], ["Ta", 0.1177, 0.7822, 0.5181], ["O", 0.7399, 0.5168, 0.5089], ["O", 0.8774, 0.3458, 0.4535], ["O", 0.4949, 0.2473, 0.7425], ["O", 0.8101, 0.7543, 0.8954]]}, "definitions": "The barrier for holes is the channel's valence edge less the insulator's, and that for electrons is the insulator's conduction edge less the channel's. By our own rule, the glass's valence edge passes over one filled level for every 20 anions, which in oxides usually puts it 0.2 to 0.7 eV under the highest, and with nitrogen can put it further. Its conduction edge passes over up to as many empty levels that are spread over fewer than ten atoms.", "run_times": ["r²SCAN and HSE06 on the channel's crystal in our DFT code (8 atoms): 26 s on 16 vCPUs (Intel Xeon).", "melt, quench and vibrations of the glass with PET-MAD, 6 runs (96 atoms): 2,016 to 2,925 s each on 4 vCPUs (AMD EPYC).", "r²SCAN relaxation of the glass in our DFT code, 6 runs (96 atoms): 234 to 653 s each on 16 vCPUs (AMD EPYC, Intel Xeon).", "levels of the glass in our DFT code, once with HSE06 and twice with dielectric-dependent PBE0, 6 runs (96 atoms): 194 to 673 s each on 16 vCPUs (AMD EPYC, Intel Xeon).", "melt and quench of the insulator on the channel with PET-MAD, 10 runs (216 atoms): 495 to 1,370 s each on 16 vCPUs (AMD EPYC, Intel Xeon).", "r²SCAN relaxation of the stack in our DFT code, 10 runs (216 atoms): 96 to 228 s each on 16 vCPUs (AMD EPYC, Intel Xeon)."]}